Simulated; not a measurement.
{"subject": "Segregation of H to the coincidence interface of Rh(111) with N-terminated TiN(111)", "series": ["Guests at the coincidence interface of Rh(111) with N-terminated TiN(111), in which the guest changes", "H at the interfaces of Rh (fcc), in which the other material or the faces that meet changes"], "method": "Plane-wave PAW r²SCAN, at a cutoff of 510 eV, with no spin–orbit coupling, zero-point energy or entropy. The periodic cell has 187 sites and one guest for every 1.00 nm² of the interface, 10.7 Å from its images. Its size is fixed, and its second interface, whose atoms are held, is 12.7 Å away across the Rh. The learned potential PET-MAD proposed forms at the interface from 72 starts. r²SCAN relaxed 7 of those forms, mostly the likeliest to be lowest. The perfect crystal, in a cell of 108 sites, was searched likewise. The starts had the guest both on sites and in holes, and an atom that it replaces goes to the perfect crystal. A guest beside a vacancy wasn't tried, and a large one may lie lower there. Nor was it tried on the sites of the TiN or inside that, where it may lie lower. Relaxations ran to 0.015 eV/Å, looser than the program's default, on 4 k-points with a Gaussian smearing of 0.25 eV. Each energy is a single point on 25 k-points, at a smearing of 0.15 eV, with a search for lower electronic states, extrapolated to no smearing. In those the program solves a few k-points and interpolates to the rest, which isn't its default, and the search's trials take a coarser mesh. The other cells' meshes are about as dense. The other methods are such single points on r²SCAN's lowest structures, scaled to their own volume of Rh: PBEsol (480 eV, lengths × 0.9943) and RPBE (480 eV, lengths × 1.0142). Neighbours are an element's atoms up to 1.25 times as far as its nearest. A segregation energy is a form's energy less that of the guest's lowest form in the perfect crystal, so a negative one means that the interface binds it. Whether the guest would dissolve or precipitate isn't tested.", "known_errors": "In our tests on 6 cases at interfaces, twice the area moved the lowest segregation energy by 0.04 eV on average (8% of the mean size, and at most 0.11 eV), and the change in the work of separation by 0.07 eV on average (8% of the mean size, and at most 0.18 eV). Harder searches on other potentials found a form over 0.05 eV lower, in the bulk or at the interface, in none of 20 random cases, and on the faces in 4 of 20. None of those tests had a compound wire or SiO2. ", "lab_check": "Too few measurements could be compared to pass or fail our segregation energies at interfaces. Against the only one, a loosely measured enthalpy at Al's interface with Al₂O₃, r²SCAN bound the guest too weakly, by 57% of the measured size.", "clean_interface": {"method": "r²SCAN", "surface_cells_of_wire_and_partner": [16, 13], "angle_between_their_shortest_lattice_vectors_deg": 13.9, "wire_strain_percent": 0, "partner_principal_strains_percent": [-0.4, -0.4], "wire_thickness_A": 12.7, "partner_thickness_A": 8.9, "wire_atoms_in_a_full_layer": 16, "wire_atoms_added_at_the_interface": 0, "wires_outer_layers": [{"atoms": 16, "spacing_from_the_partners_first_layer_A": 1.83}], "pairs_across_the_interface": {"Rh-N": {"shortest_A": 1.98, "within_2.56_A": {"pairs_per_nm2": 19.0, "mean_A": 2.12}}, "Rh-Ti": {"shortest_A": 2.86, "within_3.62_A": {"pairs_per_nm2": 33.0, "mean_A": 3.22}}}, "work_of_separation_J_m2": 2.13, "work_of_parting_one_layer_within_the_wire_J_m2": 4.41, "found_by": "learned potentials' searches over translations and the number of the wire's atoms, with the lowest forms relaxed in r²SCAN. The orientation and termination were chosen, and the interface was kept sharp."}, "in_the_perfect_crystal": [{"form": "interstitial", "r²SCAN": {"nearest_site_of_the_clean_cell_A": 1.9, "guest_to_neighbours_A": {"Rh": [1.94, 1.94, 1.94, 1.94, 1.94, 1.94]}, "guest_Voronoi_volume_A3": 7.3, "largest_move_of_the_host_A": 0.04, "guest_Bader_charge_e": -0.1}}, {"form": "interstitial", "r²SCAN": {"nearest_site_of_the_clean_cell_A": 1.64, "guest_to_neighbours_A": {"Rh": [1.74, 1.74, 1.74, 1.74]}, "guest_Voronoi_volume_A3": 8.3, "largest_move_of_the_host_A": 0.1, "guest_Bader_charge_e": -0.18, "above_the_lowest_eV": 0.24}}], "at_the_interface": [{"form": "interstitial, 2.0 Å from the plane", "such_places_per_nm2": 3.0, "r²SCAN": {"nearest_site_of_the_clean_cell_A": 1.82, "guest_to_neighbours_A": {"Rh": [1.87, 1.89, 1.94, 1.95, 2.0, 2.08]}, "guest_Voronoi_volume_A3": 7.4, "largest_move_of_the_host_A": 0.08, "guest_Bader_charge_e": -0.11, "segregation_energy_eV": -0.03}}, {"form": "interstitial, 1.9 Å from the plane", "such_places_per_nm2": 3.0, "r²SCAN": {"nearest_site_of_the_clean_cell_A": 1.81, "guest_to_neighbours_A": {"Rh": [1.86, 1.87, 1.91, 1.95, 2.01, 2.1]}, "guest_Voronoi_volume_A3": 7.4, "largest_move_of_the_host_A": 0.08, "guest_Bader_charge_e": -0.1, "segregation_energy_eV": -0.01}}, {"form": "interstitial, 2.0 Å from the plane", "such_places_per_nm2": 3.0, "r²SCAN": {"nearest_site_of_the_clean_cell_A": 1.84, "guest_to_neighbours_A": {"Rh": [1.89, 1.9, 1.92, 1.94, 1.98, 1.99]}, "guest_Voronoi_volume_A3": 7.3, "largest_move_of_the_host_A": 0.05, "guest_Bader_charge_e": -0.09, "segregation_energy_eV": -0.01}}, {"form": "interstitial, 1.9 Å from the plane", "such_places_per_nm2": 3.0, "r²SCAN": {"nearest_site_of_the_clean_cell_A": 1.79, "guest_to_neighbours_A": {"Rh": [1.84, 1.94, 1.95, 1.96, 1.97, 1.98]}, "guest_Voronoi_volume_A3": 7.3, "largest_move_of_the_host_A": 0.07, "guest_Bader_charge_e": -0.08, "segregation_energy_eV": -0.01}}, {"form": "interstitial, 2.0 Å from the plane", "such_places_per_nm2": 3.0, "r²SCAN": {"nearest_site_of_the_clean_cell_A": 1.87, "guest_to_neighbours_A": {"Rh": [1.91, 1.92, 1.92, 1.93, 1.94, 1.98]}, "guest_Voronoi_volume_A3": 7.2, "largest_move_of_the_host_A": 0.04, "guest_Bader_charge_e": -0.09, "segregation_energy_eV": 0.0}}, {"form": "interstitial, 2.0 Å from the plane", "such_places_per_nm2": 1.0, "r²SCAN": {"nearest_site_of_the_clean_cell_A": 1.86, "guest_to_neighbours_A": {"Rh": [1.92, 1.92, 1.92, 1.96, 1.96, 1.96]}, "guest_Voronoi_volume_A3": 7.3, "largest_move_of_the_host_A": 0.06, "guest_Bader_charge_e": -0.08, "segregation_energy_eV": 0.02}}], "lowest_form": {"segregation_energy_eV": {"r²SCAN": -0.03, "PBEsol": -0.02, "RPBE": -0.02}, "agreement": "In r²SCAN, PBEsol and RPBE the value is within 0.05 eV of zero."}, "cohesion": {"method": "The cell is parted between its two materials by 13 Å of vacuum, with a dipole correction, and relaxed. The change in the work of separation is the guest's energy on the faces less that in its lowest form at the interface (Rice and Wang's measure), so a positive one strengthens it and a negative one embrittles it. This is ideal brittle parting, with no plasticity, and it matters only as far as the guest gathers there. r²SCAN relaxed 4 of the potential's forms on the faces. The two materials stay joined at the cell's second interface.", "lab_check": "This sort missed its lab check, of the sign of a guest's effect on adhesion. With the guest in the lowest form that counted on either face, r²SCAN (in some cases r²SCAN+rVV10) had the right sign in 12 of 13 cases where it lowers a measured adhesion, and in 6 of 11 where it raises one (3 of 11 before we found values on oxides' faces unsound, and stopped counting them). With the guest kept on the wire's face those were 9 of 13 and 9 of 11. Most of the measurements are loose, and a bare face can be far more reactive than a real one.", "doubts": ["Some of these results are doubtful; see the notes after them."], "with_the_guest_on_the_face_of_the_wire": {"form": "added, 1.0 Å beyond the outermost plane of the face of Rh", "r²SCAN": {"guest_to_neighbours_A": {"Rh": [1.84, 1.85, 1.85]}, "largest_move_of_the_host_A": 0.04, "guest_Bader_charge_e": -0.19, "change_in_work_function_eV": 0.02, "segregation_energy_eV": -0.87}, "change_in_work_of_separation_eV_per_guest": {"r²SCAN": -0.84, "PBEsol": -0.79, "RPBE": -0.74}, "at_this_coverage": {"r²SCAN": {"J_m2": -0.13, "percent_of_the_clean_work": -6.3}}, "agreement": "The methods agree on the sign. In r²SCAN, PBEsol and RPBE it lowers the work of this parting, which isn't the easiest. They span 0.10 eV, or 12% of the largest."}, "with_the_guest_on_the_face_of_the_other_material": {"form": "added, 1.1 Å beyond the outermost plane of the face of TiN", "r²SCAN": {"guest_to_neighbours_A": {"N": [1.02]}, "largest_move_of_the_host_A": 0.08, "guest_Bader_charge_e": 0.44, "change_in_work_function_eV": -0.51, "segregation_energy_eV": -1.55}, "change_in_work_of_separation_eV_per_guest": {"r²SCAN": -1.52, "PBEsol": -1.57, "RPBE": -1.41}, "at_this_coverage": {"r²SCAN": {"J_m2": -0.24, "percent_of_the_clean_work": -11.4}}, "agreement": "The methods agree on the sign. In r²SCAN, PBEsol and RPBE it lowers the work of separation of the interface. They span 0.16 eV, or 10% of the largest."}, "notes_on_the_results": {"doubts": ["In r²SCAN, on the faces, the cell without the guest is magnetic, which may be an artefact."]}}, "structure": {"about": "The lowest form at the interface, relaxed in r²SCAN, in Å, from the guest outwards. The interface is normal to z.", "cell": [[10.749, 0.0, 0.0], [-5.375, 9.309, 0.0], [-5.375, 3.103, 21.653]], "atoms": "H 0.00 0.00 0.00; Rh 0.11 1.45 -1.16; Rh -1.34 0.66 1.16; Rh 0.07 -1.61 1.09; Rh -1.28 -0.90 -1.16; Rh 1.54 0.67 1.08; Rh 1.46 -0.89 -1.18; N -0.21 -0.42 2.83; Rh 0.17 2.95 1.03; Rh -2.61 1.42 -1.14; Rh -2.70 -1.63 1.03; Rh 0.10 -0.11 -3.34; Rh 2.80 1.47 -1.15; Rh 0.11 -3.19 -1.14; Rh 2.75 -1.71 1.06; N 0.59 2.46 2.93; N 2.67 0.31 2.82; N -2.23 1.75 2.81; Rh -2.55 2.92 1.01; Ti 1.03 0.78 3.88; Rh -1.23 3.75 -1.16; Rh -1.25 2.22 -3.35; Rh -1.24 -3.89 1.02; Rh 1.45 3.78 -1.16; N 1.85 -2.55 2.80; Rh -2.59 -0.10 -3.33; Rh -3.98 -0.88 -1.16; Rh -4.05 0.68 1.03; Rh 1.44 2.22 -3.34; Rh -2.60 -3.20 -1.16; Ti -1.83 0.08 3.88; Rh 2.86 3.06 1.02; Rh -1.24 -2.44 -3.34; Rh 4.14 0.74 1.08; Rh 2.78 -0.10 -3.34; Rh 4.10 -0.88 -1.14; Rh 1.44 -2.43 -3.34; N -3.05 -1.15 2.94; Ti 0.19 -2.07 3.88; Rh 2.80 -3.21 -1.14; Rh 1.50 -4.01 1.09; N -1.04 -3.29 2.93; Ti -1.06 2.98 3.82; Ti 3.08 -1.37 3.87; N -0.63 1.25 5.20; N 1.44 -0.89 5.20; Ti -2.67 -2.81 3.86; Rh -3.90 3.80 -1.14; Ti 1.82 3.63 3.86; Rh -3.94 2.22 -3.34; Rh -5.31 1.47 -1.14; N -1.45 -1.60 5.21; N -1.46 4.67 2.93; Rh -1.25 0.66 -5.54; Rh 5.38 -1.69 1.03; Rh 4.13 2.22 -3.34; Rh 1.44 0.67 -5.54; Rh 0.10 -1.66 -5.54; Rh 0.10 -4.76 -3.35; Rh 4.13 -2.43 -3.34; Ti -3.94 2.22 3.73; N 4.76 -1.82 2.93; Rh 4.15 -4.07 1.02; N -5.20 0.97 2.81; N 2.26 1.97 5.20; Ti -4.72 -0.66 3.82; Rh -5.22 3.10 1.03; N -3.52 0.55 5.16; Rh 0.10 3.00 -5.54; Rh -2.59 -1.66 -5.53; Rh 5.47 -0.10 -3.35; Rh 2.78 -1.66 -5.54; N 0.62 -3.74 5.19; Rh 2.78 -4.76 -3.34; Ti -0.20 -0.42 6.43; Rh 5.47 -3.21 -1.16; N -4.38 3.93 2.81; N 0.19 4.13 5.22; N -2.70 3.41 5.15; N 4.32 -0.17 5.19; Rh -2.59 3.00 -5.53; Rh -3.94 0.66 -5.53; Ti 0.59 2.44 6.40; Rh 2.78 3.00 -5.53; Rh 4.12 0.67 -5.54; Rh -1.25 -3.98 -5.54; N 3.50 -3.03 5.20; Ti 2.66 0.30 6.42; Rh 1.44 -3.98 -5.53; Ti -2.30 1.75 6.37; Ti -3.15 5.11 3.87; Ti 1.86 -2.54 6.43; N -4.35 -2.31 5.22; Ti -3.09 -1.11 6.39; Ti -1.02 -3.29 6.40; Ti 5.16 -3.48 3.86; Rh -6.61 3.81 -1.16; N 1.02 0.78 7.63; N -1.88 0.08 7.60; Rh 0.08 1.45 -7.73; Rh -1.22 -0.89 -7.73; Rh 1.44 -0.88 -7.71; N 0.21 -2.08 7.63; Rh 6.81 -3.99 1.00; Rh 5.47 -1.66 -5.54; Rh 4.13 -3.98 -5.53; Rh 6.81 -2.43 -3.35; Rh 5.47 -4.76 -3.35; Ti -6.84 1.45 3.87; Ti -1.48 4.62 6.39; N -5.58 2.69 5.16; Ti 4.74 -1.81 6.40; N -1.06 2.93 7.59; Rh -5.28 3.00 -5.53; Ti -5.16 1.03 6.37; Rh -2.59 1.45 -7.71; Rh 2.77 1.42 -7.73; N 3.08 -1.36 7.63; Ti -6.04 4.33 3.82; Rh 0.09 -3.23 -7.73; N 6.81 -3.99 2.98; N -7.30 3.13 2.93; N -2.69 -2.80 7.57; N 1.85 3.65 7.57; Ti -4.35 3.87 6.36; Rh 2.77 -3.19 -7.73; Rh 4.14 -0.87 -7.73; N -3.94 2.22 7.59; N -4.76 -0.64 7.59; Ti -0.68 1.25 8.92; Ti 1.44 -0.89 9.06; Ti -1.44 -1.65 8.97; Ti 2.21 1.99 8.97; Rh 5.48 1.44 -7.71; Rh 1.43 -5.54 -7.71; Ti -3.53 0.55 8.92; Rh 6.81 -3.98 -5.54; N -3.12 5.07 7.60; N 5.16 -3.51 7.57; Ti 0.17 4.14 8.93; Ti -2.69 3.40 8.92; Rh 0.14 -0.05 -9.92; N -0.27 -0.41 9.98; Rh 5.47 -3.17 -7.74; Rh 8.16 -4.76 -3.35; Ti 3.54 -3.00 8.97; Ti -7.24 3.14 6.39; N 0.55 2.48 9.85; Ti -4.32 -2.30 8.93; Rh -2.50 -0.07 -9.89; Rh -1.27 2.31 -9.89; Rh 1.37 -2.43 -9.92; Rh 2.81 -0.17 -9.92; Rh 1.38 2.24 -9.97; N -6.82 1.50 7.60; Rh 4.10 -5.51 -7.71; N 2.70 0.36 9.98; Rh -1.24 -2.50 -9.97; Rh 6.85 -0.88 -7.71; N -3.09 -1.13 9.86; N -2.29 1.75 9.99; N -7.66 4.84 5.22; N 1.88 -2.60 9.98; N -6.00 4.36 7.59; Rh -3.94 2.22 -9.87; Ti -5.58 2.70 8.92; Rh 4.11 2.12 -9.89; Ti -6.41 -0.12 8.92; N -1.46 4.62 9.86; Rh 0.02 -4.83 -9.89; Rh 4.18 -2.40 -9.97; Rh 2.71 -4.70 -9.89; N -5.17 1.02 9.99; Rh 5.56 -0.14 -9.89; Ti -4.73 5.53 8.92; N -4.35 3.88 9.99; N -5.95 -1.80 9.85; Rh 6.78 -5.56 -7.74; Rh 8.19 -3.24 -7.74; Rh 5.42 -4.66 -9.90; Rh 6.93 -2.44 -9.90; Ti -9.31 5.32 6.39; N -7.26 3.16 9.86; Ti -7.66 4.81 8.93; N -6.41 5.97 9.85; Rh 9.49 -5.58 -7.71; Rh 8.09 -4.86 -9.90; N -9.31 5.32 9.81"}, "run_times": ["relaxations with the learned potential PET-MAD, which propose the guest's sites, 3 runs (108 to 187 atoms): 84 to 341 s each on 16 vCPUs (AMD EPYC, Intel Xeon).", "r²SCAN relaxation, 4 runs (108 to 109 atoms): 135 to 240 s each on 8 vCPUs (AMD EPYC).", "r²SCAN single point, with a search for lower electronic states, in the DFT code, 8 runs (108 to 188 atoms): 35 to 181 s each on one H200.", "r²SCAN single point, with a search for lower electronic states, in the DFT code (109 atoms): 37 s on one H100.", "PBEsol stresses of the perfect crystal, for its lattice, in the DFT code (1 atoms): 6 s on 16 vCPUs (AMD EPYC).", "PBEsol single point, with a search for lower electronic states, in the DFT code, 2 runs (108 to 109 atoms): 25 to 26 s each on one H100.", "RPBE stresses of the perfect crystal, for its lattice, in the DFT code (1 atoms): 5 s on 16 vCPUs (AMD EPYC).", "RPBE single point, with a search for lower electronic states, in the DFT code, 8 runs (108 to 188 atoms): 22 to 78 s each on one H200.", "r²SCAN relaxation, 7 runs (187 to 188 atoms): 14 to 26 s each on one H200.", "r²SCAN relaxation, 8 runs (187 to 188 atoms): 308 to 403 s each on 16 vCPUs (AMD EPYC).", "r²SCAN single point, with a search for lower electronic states, in the DFT code, 5 runs (188 atoms): 1,763 to 2,281 s each on 16 vCPUs (AMD EPYC).", "r²SCAN single point, with a search for lower electronic states, in the DFT code, in which at least one calculation stopped for want of memory (188 atoms): 3,239 s on 16 vCPUs (AMD EPYC).", "PBEsol single point, with a search for lower electronic states, in the DFT code, 6 runs (187 to 188 atoms): 34 to 75 s each on one H200."]}